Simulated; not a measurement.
{"material": "amorphous SiO₂/largely crystalline HfO₂ with an oxide layer of Tc, at 10.9×10¹⁴ cations/cm²", "family": "thinner and thicker dipole layers between amorphous silica and largely crystalline hafnia", "design": {"dopant": "Tc", "codopant": null, "share": 50, "cations": 12}, "added_cations_1e14_per_cm2": {"Tc": 10.88}, "method": "Learned potentials made this structure. NEP89 quenched the two films, and PET-MAD relaxed them, and then, with every mass set to 25 u, melted the middle of the stack at 5000 K, held it at 3200 K for 4.5 ps, cooled it to 1400 K in 9 ps and then to 100 K, and relaxed it. r²SCAN at 500 eV (PAW, Γ point, dipole correction) then relaxed it for up to 12 steps, towards 0.12 eV/Å. Atoms tagged 0 stayed where the potentials put them, and those tagged 2 moved as one body. The undoped stacks' and crystalline oxides' values were calculated beforehand in the DFT code, with the same PAW files. A threshold shift is the vacuum step of a blank, which is the same stack with a layer of HfO₂, less this stack's. In trials with Tc alone, at eight cations a cell, no chain of bonds joined the silica to the hafnia in 8 of 11 cells. The shift of such a cell is that of two separate faces with the oxide between them, and not of a bonded gate stack. The blank's layer has as many cations as this one. What HSE06 adds to the blank is taken from a blank with eight. No cell was tested for whether bonds still join the silica to the hafnia.", "check_against_measurements": "At this dose the method failed its check. With La, Al and Y, mean shifts from the blank were 0.37 V off, where predicting no shift gives 0.29, though the three came out in the measured order. From the stack with no layer, which wasn't the check's zero, they were 0.20 V off. The measured values were interpolated or scaled from other doses, and the other elements and quantities are unchecked at this one. No measured shift was compared for Tc.", "limits": "There is no silicon channel, gate metal or fixed charge, and the layer was put at the interface by hand. The potentials have no explicit long-range electrostatics. PET-MAD's energies favour large dipoles more than r²SCAN's do, so it probably exaggerates differences between layers. The slab's free faces can set its gap. The melt's height is fixed by an assumed volume for each oxide, which the added thickness mostly repeats.", "note": "This is one small glass. Its step scatters from glass to glass by 0.6 to 1.2 V, depending on the layer, so only the mean of many is a prediction. A state's shares are as the DFT code divides it among the atoms, and another division would give other shares.", "zero_of_the_shifts": "The blank only adds HfO₂ to HfO₂, which should shift nothing, yet its vacuum step lies 0.41 ± 0.05 V from that of the stack with no layer, for an unknown cause. So the zero of these shifts is unsure by about that much, and those from the blank were mostly more negative than the measured ones.", "r2SCAN": {"vacuum_step_hafnia_less_silica_eV": -0.969, "slab_gap_eV": 1.279, "highest_filled_state_shares": {"O": 0.95, "Si": 0.0, "Hf": 0.05, "Tc": 0.0}, "lowest_empty_state_shares": {"O": 0.48, "Si": 0.0, "Hf": 0.02, "Tc": 0.49}, "threshold_shift_V": -0.969, "largest_force_left_eV_per_angstrom": 0.956, "dopants": {"Tc": {"effective_coordination_number": 3.88, "oxygen_bond_angstrom": 1.716, "share_of_its_oxygens_on_Si": 0.0, "share_of_its_oxygens_on_Hf": 0.33}}, "Si_O_Si_bridges": 48, "oxygens_on_one_Si": 0, "O_O_bonds": 0}, "structure_from_the_learned_potentials": {"cell_angstrom": [10.5, 10.5, 35.0], "elements": "O O Si O O O O Si O O O Si O O O Si O Si Si O O O O O O O Si O Si Si O O O Si O O Si O Si O Si O O O O Si O O Si O Si O O O O Si O O Si O O Si Si O O Si Si O Si Si O O O Hf O Hf O Hf Hf Hf Hf Hf O O O O O Hf O O O O O O O Hf O Hf O Hf O Hf O O Hf O Hf O Hf O O O Hf O O O O Hf O O O O O Hf O Hf Hf O O O Hf O Hf O O O O Hf O Hf O O O O O Tc O Tc O O O O Tc O O O O O Tc O O O O O O O Tc O O O O Tc O O Tc O Tc O Tc Tc O O O O O Tc O Tc O O O O O O O O O O", "tags": "011101100111100111110100110110010101000001100110000011000111101100001101111222121222221211121211222122211122121111222122121211211211111122222121111111111111111111111111111111111111111111111111111111", "positions_angstrom": [[8.967, 6.445, 8.127], [9.98, 10.354, 12.588], [1.363, 3.386, 11.898], [5.064, 6.756, 9.687], [9.405, 0.626, 8.013], [8.62, 6.145, 12.388], [9.19, 4.837, 10.208], [9.169, 3.607, 6.258], [5.308, 5.463, 5.299], [6.68, 9.496, 21.186], [7.943, 8.81, 12.516], [7.673, 7.362, 11.852], [3.725, 7.866, 11.62], [7.286, 8.563, 7.891], [1.901, 3.538, 7.54], [0.788, 0.337, 11.776], [8.426, 10.477, 10.477], [2.022, 4.34, 8.942], [9.638, 10.329, 9.395], [2.897, 9.461, 9.656], [4.008, 9.13, 7.38], [3.604, 4.724, 9.068], [6.119, 5.39, 7.732], [0.86, 5.498, 8.8], [4.572, 10.467, 11.364], [7.54, 0.988, 12.774], [3.455, 10.267, 8.375], [8.037, 3.518, 12.131], [3.339, 9.391, 11.221], [6.698, 5.622, 6.18], [3.082, 10.198, 5.218], [0.471, 0.313, 10.17], [2.336, 0.606, 7.551], [8.43, 10.297, 12.11], [7.866, 4.524, 5.833], [1.052, 1.847, 12.222], [9.377, 0.523, 6.386], [7.292, 7.122, 5.824], [1.704, 3.716, 5.937], [3.676, 7.601, 5.084], [1.979, 0.696, 5.956], [2.058, 9.88, 12.088], [6.133, 7.016, 12.155], [3.804, 6.419, 7.264], [4.608, 0.813, 8.898], [4.207, 3.621, 12.058], [6.411, 1.857, 10.666], [8.884, 2.026, 5.934], [8.414, 7.812, 8.801], [9.402, 3.874, 7.843], [4.685, 5.792, 8.455], [0.396, 0.261, 5.809], [1.571, 3.558, 10.284], [2.726, 3.711, 12.729], [2.661, 4.949, 5.374], [9.754, 5.168, 8.748], [0.123, 4.007, 5.576], [0.092, 4.301, 12.354], [6.9, 2.367, 12.156], [4.454, 5.173, 11.669], [7.819, 7.48, 10.249], [7.172, 8.71, 6.257], [9.108, 4.695, 11.809], [3.984, 2.546, 10.839], [8.358, 9.813, 5.888], [4.127, 9.036, 5.763], [3.829, 6.07, 5.681], [2.122, 2.226, 5.381], [4.813, 6.698, 11.296], [4.914, 1.28, 10.425], [5.762, 9.239, 5.591], [9.718, 8.763, 8.976], [6.779, 3.577, 23.617], [7.612, 10.24, 22.952], [3.177, 6.958, 25.577], [3.804, 9.317, 28.381], [0.303, 5.435, 29.861], [2.051, 1.48, 29.484], [3.928, 1.095, 23.199], [7.3, 4.073, 28.391], [5.568, 3.382, 25.458], [2.052, 6.732, 29.489], [9.042, 5.483, 27.909], [7.304, 7.88, 29.916], [9.04, 0.232, 27.898], [0.302, 7.878, 29.912], [0.461, 1.366, 25.877], [0.302, 4.069, 28.386], [9.022, 10.332, 24.448], [4.218, 8.987, 14.299], [10.489, 3.497, 21.964], [5.555, 8.202, 28.1], [5.572, 8.228, 24.853], [2.051, 5.482, 27.906], [0.898, 9.257, 18.24], [8.763, 3.122, 22.805], [7.3, 2.628, 29.914], [7.302, 9.318, 28.381], [9.048, 2.956, 28.097], [9.082, 5.043, 25.653], [9.051, 8.202, 28.097], [0.301, 9.318, 28.383], [7.296, 0.186, 29.855], [0.309, 4.118, 26.302], [5.593, 10.423, 25.822], [7.248, 4.328, 26.238], [9.048, 1.482, 29.483], [5.55, 2.956, 28.1], [8.999, 1.17, 25.907], [5.553, 5.484, 27.908], [2.068, 4.751, 23.821], [3.648, 7.457, 22.914], [1.92, 5.171, 25.75], [3.882, 9.924, 21.565], [3.803, 0.183, 29.854], [2.054, 2.953, 28.094], [0.302, 2.626, 29.907], [9.94, 8.254, 24.904], [5.549, 0.233, 27.896], [3.802, 7.877, 29.912], [6.68, 1.705, 25.78], [2.052, 8.203, 28.097], [9.054, 2.898, 24.775], [5.554, 6.732, 29.494], [2.363, 6.504, 18.029], [1.863, 3.792, 22.139], [5.55, 1.478, 29.484], [0.246, 6.481, 25.556], [3.741, 4.111, 26.229], [0.294, 0.185, 29.854], [2.059, 8.838, 22.339], [7.331, 9.642, 26.314], [2.078, 0.229, 25.81], [1.019, 10.015, 21.047], [1.314, 4.049, 15.249], [0.54, 9.283, 26.2], [7.299, 5.436, 29.871], [9.051, 6.733, 29.493], [3.799, 2.625, 29.914], [3.802, 4.069, 28.388], [2.049, 0.23, 27.901], [7.79, 7.052, 18.05], [3.802, 5.435, 29.863], [3.778, 9.548, 26.329], [5.187, 5.503, 24.505], [5.152, 3.628, 17.609], [3.001, 8.961, 16.866], [7.11, 6.608, 16.582], [8.841, 6.39, 21.346], [5.263, 1.848, 21.501], [7.563, 7.817, 15.498], [3.865, 1.342, 25.256], [4.451, 7.031, 24.42], [2.5, 1.582, 15.728], [6.455, 6.596, 22.578], [8.321, 1.305, 22.16], [2.493, 1.996, 22.205], [2.002, 7.202, 15.184], [5.141, 9.523, 20.344], [10.377, 7.247, 16.809], [5.796, 0.102, 23.692], [9.151, 9.066, 19.89], [7.81, 5.219, 15.951], [8.56, 8.412, 22.937], [5.575, 9.927, 16.432], [8.902, 5.124, 23.521], [5.703, 3.442, 22.052], [4.573, 3.027, 23.605], [10.092, 1.045, 19.191], [2.463, 10.179, 23.796], [1.452, 3.09, 17.816], [0.025, 9.972, 19.561], [0.545, 9.445, 15.403], [0.64, 8.096, 23.366], [8.118, 6.661, 22.831], [4.237, 3.658, 16.19], [8.46, 1.986, 16.59], [4.825, 8.015, 19.684], [1.292, 2.661, 16.19], [1.647, 6.194, 19.534], [1.965, 7.508, 20.659], [8.734, 3.192, 17.739], [8.12, 0.436, 17.177], [7.58, 2.432, 15.22], [5.536, 3.019, 12.83], [1.179, 8.172, 16.281], [6.321, 2.369, 17.525], [4.497, 8.764, 15.931], [4.159, 3.3, 18.938], [8.332, 6.93, 24.88], [5.138, 0.141, 19.108], [5.186, 7.148, 16.26], [0.01, 6.047, 19.296], [10.202, 1.778, 15.918], [2.227, 4.742, 20.334], [7.272, 3.758, 21.311], [5.894, 5.21, 17.786], [4.643, 4.63, 21.51]]}, "structure_after_r2SCAN": {"cell_angstrom": [10.5, 10.5, 35.0], "elements": "O O Si O O O O Si O O O Si O O O Si O Si Si O O O O O O O Si O Si Si O O O Si O O Si O Si O Si O O O O Si O O Si O Si O O O O Si O O Si O O Si Si O O Si Si O Si Si O O O Hf O Hf O Hf Hf Hf Hf Hf O O O O O Hf O O O O O O O Hf O Hf O Hf O Hf O O Hf O Hf O Hf O O O Hf O O O O Hf O O O O O Hf O Hf Hf O O O Hf O Hf O O O O Hf O Hf O O O O O Tc O Tc O O O O Tc O O O O O Tc O O O O O O O Tc O O O O Tc O O Tc O Tc O Tc Tc O O O O O Tc O Tc O O O O O O O O O O", "tags": "011101100111100111110100110110010101000001100110000011000111101100001101111222121222221211121211222122211122121111222122121211211211111122222121111111111111111111111111111111111111111111111111111111", "positions_angstrom": [[8.967, 6.445, 8.127], [9.987, 10.345, 12.581], [1.361, 3.396, 11.889], [5.045, 6.762, 9.692], [9.405, 0.626, 8.013], [8.616, 6.151, 12.386], [9.188, 4.839, 10.207], [9.169, 3.607, 6.258], [5.308, 5.463, 5.299], [6.538, 9.455, 21.409], [7.941, 8.813, 12.516], [7.67, 7.367, 11.841], [3.736, 7.889, 11.648], [7.286, 8.563, 7.891], [1.901, 3.538, 7.54], [0.786, 0.353, 11.764], [8.426, 10.494, 10.486], [2.023, 4.344, 8.936], [9.633, 10.336, 9.395], [2.9, 9.462, 9.66], [4.008, 9.13, 7.38], [3.605, 4.724, 9.067], [6.119, 5.39, 7.732], [0.86, 5.498, 8.8], [4.586, 10.474, 11.359], [7.549, 1.004, 12.791], [3.455, 10.267, 8.375], [8.041, 3.524, 12.113], [3.346, 9.407, 11.22], [6.698, 5.622, 6.18], [3.082, 10.198, 5.218], [0.467, 0.324, 10.165], [2.336, 0.606, 7.551], [8.432, 10.303, 12.114], [7.866, 4.524, 5.833], [1.025, 1.865, 12.22], [9.377, 0.523, 6.386], [7.292, 7.122, 5.824], [1.704, 3.716, 5.937], [3.676, 7.601, 5.084], [1.979, 0.696, 5.956], [2.071, 9.92, 12.085], [6.133, 7.017, 12.156], [3.804, 6.419, 7.264], [4.608, 0.813, 8.898], [4.209, 3.626, 12.051], [6.417, 1.86, 10.665], [8.884, 2.026, 5.934], [8.414, 7.812, 8.801], [9.402, 3.874, 7.843], [4.685, 5.792, 8.455], [0.396, 0.261, 5.809], [1.583, 3.56, 10.284], [2.729, 3.696, 12.732], [2.661, 4.949, 5.374], [9.754, 5.168, 8.748], [0.123, 4.007, 5.576], [0.096, 4.318, 12.353], [6.908, 2.374, 12.146], [4.443, 5.183, 11.678], [7.806, 7.483, 10.244], [7.172, 8.71, 6.257], [9.114, 4.706, 11.805], [3.995, 2.55, 10.835], [8.358, 9.813, 5.888], [4.127, 9.036, 5.763], [3.829, 6.07, 5.681], [2.122, 2.226, 5.381], [4.807, 6.707, 11.3], [4.921, 1.282, 10.418], [5.762, 9.239, 5.591], [9.712, 8.765, 8.998], [6.749, 3.657, 23.803], [7.552, 10.269, 23.137], [3.08, 7.009, 25.734], [3.746, 9.326, 28.548], [0.245, 5.445, 30.028], [1.993, 1.489, 29.651], [3.851, 1.123, 23.371], [7.242, 4.082, 28.558], [5.548, 3.446, 25.654], [1.995, 6.742, 29.656], [8.984, 5.492, 28.076], [7.246, 7.89, 30.083], [8.982, 0.241, 28.065], [0.244, 7.888, 30.079], [0.391, 1.375, 26.076], [0.244, 4.079, 28.553], [8.946, 10.351, 24.624], [4.406, 9.808, 14.258], [10.475, 3.491, 22.236], [5.497, 8.212, 28.267], [5.436, 8.259, 24.919], [1.993, 5.491, 28.073], [0.802, 10.11, 18.483], [8.709, 3.128, 22.988], [7.242, 2.637, 30.081], [7.244, 9.328, 28.548], [8.991, 2.966, 28.264], [9.041, 5.074, 25.819], [8.993, 8.212, 28.264], [0.243, 9.327, 28.55], [7.238, 0.195, 30.022], [0.26, 4.131, 26.457], [5.524, 10.437, 25.994], [7.208, 4.381, 26.404], [8.99, 1.491, 29.65], [5.492, 2.965, 28.267], [8.949, 1.192, 26.093], [5.495, 5.494, 28.074], [2.038, 4.804, 23.991], [3.496, 7.522, 23.011], [1.869, 5.182, 25.93], [3.761, 9.996, 21.653], [3.746, 0.192, 30.021], [1.996, 2.962, 28.262], [0.244, 2.635, 30.074], [9.898, 8.264, 25.074], [5.491, 0.242, 28.063], [3.744, 7.886, 30.078], [6.575, 1.736, 25.964], [1.994, 8.212, 28.264], [8.977, 2.906, 24.951], [5.496, 6.741, 29.661], [2.646, 6.612, 18.248], [1.837, 3.892, 22.285], [5.492, 1.488, 29.651], [0.202, 6.504, 25.73], [3.695, 4.15, 26.391], [0.236, 0.194, 30.021], [1.882, 8.947, 22.441], [7.244, 9.633, 26.46], [2.018, 0.243, 25.98], [0.76, 10.228, 21.349], [1.373, 4.527, 15.312], [0.481, 9.287, 26.363], [7.241, 5.445, 30.038], [8.993, 6.742, 29.66], [3.741, 2.634, 30.08], [3.744, 4.078, 28.555], [1.991, 0.239, 28.068], [7.906, 7.768, 18.274], [3.744, 5.444, 30.03], [3.711, 9.557, 26.486], [5.059, 5.569, 24.534], [5.15, 4.489, 17.386], [2.875, 9.494, 16.694], [7.505, 7.367, 16.693], [9.056, 6.412, 21.479], [5.242, 1.849, 21.7], [7.841, 8.72, 15.756], [3.736, 1.342, 25.413], [4.29, 7.077, 24.516], [2.743, 2.055, 15.729], [6.59, 6.475, 22.586], [8.22, 1.334, 22.318], [2.507, 2.105, 22.338], [1.701, 8.098, 14.544], [5.071, 9.615, 20.491], [10.758, 7.935, 16.84], [5.732, 0.142, 23.858], [8.888, 10.049, 19.867], [8.595, 6.222, 16.126], [8.492, 8.442, 23.048], [5.348, 10.965, 16.526], [8.943, 5.137, 23.676], [5.632, 3.452, 22.261], [4.572, 3.01, 23.828], [10.34, 1.882, 19.678], [2.369, 10.219, 23.928], [1.934, 3.67, 17.94], [-0.074, 10.707, 19.814], [0.319, 10.269, 15.409], [0.555, 8.092, 23.498], [8.224, 6.662, 22.914], [3.896, 4.365, 16.239], [8.786, 2.611, 16.743], [4.742, 8.169, 19.725], [1.677, 3.221, 16.33], [1.645, 6.405, 19.575], [1.864, 7.783, 20.65], [8.707, 3.869, 17.856], [8.19, 1.172, 17.37], [8.036, 3.022, 15.297], [5.543, 3.026, 12.828], [1.228, 8.952, 15.916], [6.122, 3.117, 17.259], [4.536, 9.655, 15.919], [4.507, 4.502, 18.94], [8.295, 6.95, 24.992], [5.212, 0.296, 19.323], [5.445, 8.234, 16.298], [0.069, 6.356, 19.032], [10.571, 2.299, 16.374], [2.009, 4.972, 20.517], [7.17, 3.821, 21.495], [6.107, 5.97, 17.059], [4.453, 4.567, 21.768]]}, "run_times": ["melt and quench of 2 cells with the learned potential PET-MAD, 64 runs (198 atoms): 2,517 to 8,341 s each on 4 vCPUs (AMD EPYC, Intel Xeon).", "r²SCAN relaxation, 91 runs (198 atoms): 390 to 1,770 s each on 16 vCPUs (AMD EPYC, Intel Xeon).", "HSE06 single point (198 atoms): 1,706 s on 16 vCPUs (AMD EPYC).", "r²SCAN relaxation, 2 runs (198 atoms): 1,779 to 1,845 s each on 16 vCPUs (AMD EPYC, Intel Xeon)."]}